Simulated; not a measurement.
{"series": "Guests in NbB₂, on the Nb site", "what_changes": "the guest", "about": "These values are gathered from the members' own records, and the series may have further members that aren't given here. A pair of members is compared in the methods that have both. The methods disagree on it if two put it in opposite orders, each by more than any stated margin, and it's otherwise too close to tell if one is within that margin. Signs are counted likewise. A percentage is null where the mean size is within the margin. Agreement between methods doesn't show that they're right.", "quantities": [{"quantity": "the solution energy from the guest's element, with the replaced atom going to its own pure element, in eV", "methods_and_checks": ["Calculated in the DFT code at 0 K, at r²SCAN's structures, which began from a learned potential's search. The other methods are single points. These solution energies haven't been checked against measurements."], "members": [{"member": "Li", "note": "Its own record lists a doubt.", "r²SCAN": 0.1, "PBEsol": 0.5, "RPBE": 0.24, "optB86b-vdW": 0.25}, {"member": "Be", "note": "Its own record lists a doubt.", "r²SCAN": 2.43, "PBEsol": 2.59, "RPBE": 2.33, "optB86b-vdW": 2.41}, {"member": "Na", "note": "Its own record lists a doubt.", "r²SCAN": 1.62, "PBEsol": 2.14, "RPBE": 2.02, "optB86b-vdW": 1.79}, {"member": "Mg", "note": "Its own record lists a doubt.", "r²SCAN": 0.83, "PBEsol": 1.15, "RPBE": 1.0, "optB86b-vdW": 0.92}, {"member": "Al", "note": "Its own record lists a doubt.", "r²SCAN": 2.32, "PBEsol": 2.38, "RPBE": 2.26, "optB86b-vdW": 2.29}, {"member": "Si", "note": "Its own record lists a doubt.", "r²SCAN": 5.1, "PBEsol": 4.67, "RPBE": 4.59, "optB86b-vdW": 4.71}, {"member": "K", "note": "Its own record lists a doubt.", "r²SCAN": 5.33, "PBEsol": 5.36, "RPBE": 5.62, "optB86b-vdW": 4.98}, {"member": "Ca", "note": "Its own record lists a doubt.", "r²SCAN": 0.92, "PBEsol": 1.01, "RPBE": 1.2, "optB86b-vdW": 0.73}, {"member": "Sc", "note": "Its own record lists a doubt.", "r²SCAN": -1.49, "PBEsol": -1.36, "RPBE": -1.24, "optB86b-vdW": -1.49}, {"member": "Ti", "note": "Its own record lists a doubt.", "r²SCAN": -1.22, "PBEsol": -1.15, "RPBE": -1.09, "optB86b-vdW": -1.2}, {"member": "V", "note": "Its own record lists a doubt.", "r²SCAN": 0.16, "PBEsol": 0.26, "RPBE": 0.21, "optB86b-vdW": 0.22}, {"member": "Cr", "note": "Its own record lists a doubt.", "r²SCAN": 1.25, "PBEsol": 1.54, "RPBE": 1.28, "optB86b-vdW": 1.41}, {"member": "Mn", "note": "Its own record lists a doubt.", "r²SCAN": 1.14, "PBEsol": 1.69, "RPBE": 1.33, "optB86b-vdW": 1.5}, {"member": "Fe", "note": "Its own record lists a doubt.", "r²SCAN": 2.16, "PBEsol": 2.25, "RPBE": 2.02, "optB86b-vdW": 2.11}, {"member": "Co", "note": "Its own record lists a doubt.", "r²SCAN": 1.99, "PBEsol": 1.95, "RPBE": 1.75, "optB86b-vdW": 1.83}, {"member": "Ni", "note": "Its own record lists a doubt.", "r²SCAN": 1.87, "PBEsol": 2.07, "RPBE": 1.83, "optB86b-vdW": 1.93}, {"member": "Cu", "note": "Its own record lists a doubt.", "r²SCAN": 2.68, "PBEsol": 2.89, "RPBE": 2.65, "optB86b-vdW": 2.72}, {"member": "Zn", "note": "Its own record lists a doubt.", "r²SCAN": 3.07, "PBEsol": 3.26, "RPBE": 3.05, "optB86b-vdW": 3.1}, {"member": "Ga", "note": "Its own record lists a doubt.", "r²SCAN": 4.44, "PBEsol": 4.38, "RPBE": 4.24, "optB86b-vdW": 4.3}, {"member": "Ge", "note": "Its own record lists a doubt.", "r²SCAN": 5.52, "PBEsol": 5.07, "RPBE": 4.94, "optB86b-vdW": 4.97}, {"member": "Y", "note": "Its own record lists a doubt.", "r²SCAN": 0.24, "PBEsol": 0.25, "RPBE": 0.33, "optB86b-vdW": 0.07}, {"member": "Zr", "note": "Its own record lists a doubt.", "r²SCAN": -0.88, "PBEsol": -0.85, "RPBE": -0.8, "optB86b-vdW": -0.91}, {"member": "Mo", "note": "Its own record lists a doubt.", "r²SCAN": 1.49, "PBEsol": 1.39, "RPBE": 1.36, "optB86b-vdW": 1.39}, {"member": "Ru", "note": "Its own record lists a doubt.", "r²SCAN": 2.41, "PBEsol": 2.6, "RPBE": 2.32, "optB86b-vdW": 2.48}, {"member": "Rh", "note": "Its own record lists a doubt.", "r²SCAN": 2.34, "PBEsol": 2.55, "RPBE": 2.28, "optB86b-vdW": 2.43}, {"member": "Pd", "note": "Its own record lists a doubt.", "r²SCAN": 2.95, "PBEsol": 3.04, "RPBE": 2.86, "optB86b-vdW": 2.92}, {"member": "Ag", "note": "Its own record lists a doubt.", "r²SCAN": 4.44, "PBEsol": 4.45, "RPBE": 4.31, "optB86b-vdW": 4.28}, {"member": "Cd", "note": "Its own record lists a doubt.", "r²SCAN": 4.7, "PBEsol": 4.82, "RPBE": 4.72, "optB86b-vdW": 4.64}, {"member": "In", "note": "Its own record lists a doubt.", "r²SCAN": 5.42, "PBEsol": 5.54, "RPBE": 5.48, "optB86b-vdW": 5.44}, {"member": "Sn", "note": "Its own record lists a doubt.", "r²SCAN": 6.97, "PBEsol": 6.83, "RPBE": 6.67, "optB86b-vdW": 6.72}, {"member": "Sb", "note": "Its own record lists a doubt.", "r²SCAN": 7.86, "PBEsol": 7.39, "RPBE": 7.24, "optB86b-vdW": 7.33}, {"member": "La", "note": "Its own record lists a doubt.", "r²SCAN": 3.97, "PBEsol": 3.83, "RPBE": 3.68, "optB86b-vdW": 3.57}, {"member": "Hf", "note": "Its own record lists a doubt.", "r²SCAN": -0.93, "PBEsol": -0.86, "RPBE": -0.76, "optB86b-vdW": -0.9}, {"member": "Ta", "note": "Its own record lists a doubt.", "r²SCAN": 0.19, "PBEsol": 0.18, "RPBE": 0.21, "optB86b-vdW": 0.2}, {"member": "W", "note": "Its own record lists a doubt.", "r²SCAN": 2.09, "PBEsol": 1.93, "RPBE": 1.93, "optB86b-vdW": 1.95}, {"member": "Re", "note": "Its own record lists a doubt.", "r²SCAN": 2.98, "PBEsol": 2.99, "RPBE": 2.85, "optB86b-vdW": 2.94}, {"member": "Os", "note": "Its own record lists a doubt.", "r²SCAN": 3.59, "PBEsol": 3.71, "RPBE": 3.44, "optB86b-vdW": 3.59}, {"member": "Ir", "note": "Its own record lists a doubt.", "r²SCAN": 3.51, "PBEsol": 3.66, "RPBE": 3.36, "optB86b-vdW": 3.5}, {"member": "Pt", "note": "Its own record lists a doubt.", "r²SCAN": 3.78, "PBEsol": 3.89, "RPBE": 3.63, "optB86b-vdW": 3.75}, {"member": "Au", "note": "Its own record lists a doubt.", "r²SCAN": 5.51, "PBEsol": 5.45, "RPBE": 5.28, "optB86b-vdW": 5.32}, {"member": "Bi", "note": "Its own record lists a doubt.", "r²SCAN": 8.88, "PBEsol": 8.46, "RPBE": 8.3, "optB86b-vdW": 8.3}], "agreement": {"margin": 0.05, "PBEsol against r²SCAN": {"on_each_member's_sign": {"agree": 41, "disagree": 0}, "on_each_pair's_order": {"agree": 790, "disagree": 17, "too_close_to_tell": 13}, "mean_difference": 0.0529, "mean_absolute_difference_as_percent_of_the_mean_size": 5.9, "mean_absolute_difference_in_changes_between_members_as_percent_of_their_mean_size": 8.9}, "RPBE against r²SCAN": {"on_each_member's_sign": {"agree": 41, "disagree": 0}, "on_each_pair's_order": {"agree": 794, "disagree": 10, "too_close_to_tell": 16}, "mean_difference": -0.0685, "mean_absolute_difference_as_percent_of_the_mean_size": 6.3, "mean_absolute_difference_in_changes_between_members_as_percent_of_their_mean_size": 9.5}, "optB86b-vdW against r²SCAN": {"on_each_member's_sign": {"agree": 41, "disagree": 0}, "on_each_pair's_order": {"agree": 794, "disagree": 9, "too_close_to_tell": 17}, "mean_difference": -0.079, "mean_absolute_difference_as_percent_of_the_mean_size": 4.9, "mean_absolute_difference_in_changes_between_members_as_percent_of_their_mean_size": 7.9}}}, {"quantity": "the migration barrier of the guest and a vacancy as a pair, along the easiest direction, in eV", "methods_and_checks": ["Calculated in the DFT code at 0 K, at r²SCAN's structures, which began from a learned potential's search. The other methods are single points. In compounds, activation energies were on average 51% off the measured ones, and 9 of 10 were too high. That misses our mark for the values."], "members": [{"member": "Li", "note": "Its own record lists a doubt.", "r²SCAN": 5.89, "PBEsol": 6.16, "RPBE": 5.72, "optB86b-vdW": 5.83}, {"member": "Be", "note": "Its own record lists a doubt.", "r²SCAN": 5.28, "PBEsol": 5.4, "RPBE": 5.06, "optB86b-vdW": 5.18}, {"member": "Na", "note": "Its own record lists a doubt.", "r²SCAN": 6.3, "PBEsol": 6.59, "RPBE": 6.15, "optB86b-vdW": 6.26}, {"member": "Mg", "note": "Its own record lists a doubt.", "r²SCAN": 6.23, "PBEsol": 6.52, "RPBE": 6.08, "optB86b-vdW": 6.19}, {"member": "Al", "note": "Its own record lists a doubt.", "r²SCAN": 5.13, "PBEsol": 5.51, "RPBE": 4.99, "optB86b-vdW": 5.1}, {"member": "Si", "note": "A host atom's hop limits the path, and atoms can take wrong sites well under its top. Cycles with two host atoms on wrong sites weren't tried, so the barrier is an upper bound. Its own record lists a doubt.", "r²SCAN": 4.12, "PBEsol": 4.43, "RPBE": 4.04, "optB86b-vdW": 4.17}, {"member": "K", "note": "Its own record lists a doubt.", "r²SCAN": 6.14, "PBEsol": 6.41, "RPBE": 5.98, "optB86b-vdW": 6.12}, {"member": "Ca", "note": "Its own record lists a doubt.", "r²SCAN": 6.16, "PBEsol": 6.47, "RPBE": 6.03, "optB86b-vdW": 6.16}, {"member": "Sc", "note": "Its own record lists a doubt.", "r²SCAN": 6.15, "PBEsol": 6.47, "RPBE": 6.01, "optB86b-vdW": 6.13}, {"member": "Ti", "note": "Its own record lists a doubt.", "r²SCAN": 6.07, "PBEsol": 6.37, "RPBE": 5.94, "optB86b-vdW": 6.04}, {"member": "V", "note": "Its own record lists a doubt.", "r²SCAN": 5.57, "PBEsol": 5.86, "RPBE": 5.41, "optB86b-vdW": 5.5}, {"member": "Cr", "note": "Its own record lists a doubt.", "r²SCAN": 5.43, "PBEsol": 5.45, "RPBE": 5.12, "optB86b-vdW": 5.16}, {"member": "Mn", "note": "A host atom's hop limits the path, and atoms can take wrong sites well under its top. Cycles with two host atoms on wrong sites weren't tried, so the barrier is an upper bound. Its own record lists a doubt.", "r²SCAN": 5.4, "PBEsol": 5.34, "RPBE": 5.06, "optB86b-vdW": 5.07}, {"member": "Fe", "note": "A host atom's hop limits the path, and atoms can take wrong sites well under its top. Cycles with two host atoms on wrong sites weren't tried, so the barrier is an upper bound. Its own record lists a doubt.", "r²SCAN": 4.89, "PBEsol": 4.82, "RPBE": 4.55, "optB86b-vdW": 4.54}, {"member": "Co", "note": "A host atom's hop limits the path, and atoms can take wrong sites well under its top. Cycles with two host atoms on wrong sites weren't tried, so the barrier is an upper bound. Its own record lists a doubt.", "r²SCAN": 4.76, "PBEsol": 4.97, "RPBE": 4.6, "optB86b-vdW": 4.64}, {"member": "Ni", "note": "A host atom's hop limits the path, and atoms can take wrong sites well under its top. Cycles with two host atoms on wrong sites weren't tried, so the barrier is an upper bound. Its own record lists a doubt.", "r²SCAN": 4.76, "PBEsol": 5.0, "RPBE": 4.62, "optB86b-vdW": 4.67}, {"member": "Cu", "note": "Its own record lists a doubt.", "r²SCAN": 5.13, "PBEsol": 5.33, "RPBE": 4.97, "optB86b-vdW": 5.04}, {"member": "Zn", "note": "A host atom's hop limits the path, and atoms can take wrong sites well under its top. Cycles with two host atoms on wrong sites weren't tried, so the barrier is an upper bound. Its own record lists a doubt.", "r²SCAN": 5.25, "PBEsol": 5.54, "RPBE": 5.14, "optB86b-vdW": 5.2}, {"member": "Ga", "note": "Its own record lists a doubt.", "r²SCAN": 4.62, "PBEsol": 4.81, "RPBE": 4.44, "optB86b-vdW": 4.53}, {"member": "Ge", "note": "A host atom's hop limits the path, and atoms can take wrong sites well under its top. Cycles with two host atoms on wrong sites weren't tried, so the barrier is an upper bound. Its own record lists a doubt.", "r²SCAN": 4.26, "PBEsol": 4.66, "RPBE": 4.29, "optB86b-vdW": 4.39}, {"member": "Y", "note": "Its own record lists a doubt.", "r²SCAN": 5.99, "PBEsol": 6.33, "RPBE": 5.86, "optB86b-vdW": 5.98}, {"member": "Zr", "note": "Its own record lists a doubt.", "r²SCAN": 6.1, "PBEsol": 6.34, "RPBE": 5.94, "optB86b-vdW": 6.07}, {"member": "Nb (the host's own)", "note": "Its own record lists a doubt.", "r²SCAN": 5.96, "PBEsol": 6.27, "RPBE": 5.84, "optB86b-vdW": 5.95}, {"member": "Mo", "note": "Its own record lists a doubt.", "r²SCAN": 5.56, "PBEsol": 5.91, "RPBE": 5.46, "optB86b-vdW": 5.58}, {"member": "Ru", "note": "A host atom's hop limits the path, and atoms can take wrong sites well under its top. Cycles with two host atoms on wrong sites weren't tried, so the barrier is an upper bound. Its own record lists a doubt.", "r²SCAN": 4.71, "PBEsol": 5.0, "RPBE": 4.6, "optB86b-vdW": 4.67}, {"member": "Rh", "note": "A host atom's hop limits the path, and atoms can take wrong sites well under its top. Cycles with two host atoms on wrong sites weren't tried, so the barrier is an upper bound. Its own record lists a doubt.", "r²SCAN": 4.61, "PBEsol": 4.91, "RPBE": 4.52, "optB86b-vdW": 4.57}, {"member": "Pd", "note": "A host atom's hop limits the path, and atoms can take wrong sites well under its top. Cycles with two host atoms on wrong sites weren't tried, so the barrier is an upper bound. Its own record lists a doubt.", "r²SCAN": 4.95, "PBEsol": 5.21, "RPBE": 4.83, "optB86b-vdW": 4.9}, {"member": "Ag", "note": "A host atom's hop limits the path, and atoms can take wrong sites well under its top. Cycles with two host atoms on wrong sites weren't tried, so the barrier is an upper bound. Its own record lists a doubt.", "r²SCAN": 5.46, "PBEsol": 5.7, "RPBE": 5.32, "optB86b-vdW": 5.39}, {"member": "Cd", "note": "Its own record lists a doubt.", "r²SCAN": 5.79, "PBEsol": 6.09, "RPBE": 5.68, "optB86b-vdW": 5.77}, {"member": "In", "note": "Its own record lists a doubt.", "r²SCAN": 5.62, "PBEsol": 5.88, "RPBE": 5.47, "optB86b-vdW": 5.53}, {"member": "Sn", "note": "Its own record lists a doubt.", "r²SCAN": 4.85, "PBEsol": 5.19, "RPBE": 4.79, "optB86b-vdW": 4.86}, {"member": "Sb", "note": "Its own record lists a doubt.", "r²SCAN": 5.12, "PBEsol": 5.5, "RPBE": 5.14, "optB86b-vdW": 5.23}, {"member": "La", "note": "Its own record lists a doubt.", "r²SCAN": 5.66, "PBEsol": 6.02, "RPBE": 5.56, "optB86b-vdW": 5.67}, {"member": "Hf", "note": "Its own record lists a doubt.", "r²SCAN": 6.28, "PBEsol": 6.48, "RPBE": 6.06, "optB86b-vdW": 6.21}, {"member": "Ta", "note": "Its own record lists a doubt.", "r²SCAN": 6.23, "PBEsol": 6.54, "RPBE": 6.1, "optB86b-vdW": 6.21}, {"member": "W", "note": "Its own record lists a doubt.", "r²SCAN": 5.66, "PBEsol": 6.03, "RPBE": 5.55, "optB86b-vdW": 5.66}, {"member": "Re", "note": "Its own record lists a doubt.", "r²SCAN": 5.03, "PBEsol": 5.42, "RPBE": 4.94, "optB86b-vdW": 5.05}, {"member": "Os", "note": "Its own record lists a doubt.", "r²SCAN": 4.54, "PBEsol": 4.93, "RPBE": 4.47, "optB86b-vdW": 4.57}, {"member": "Ir", "note": "A host atom's hop limits the path, and atoms can take wrong sites well under its top. Cycles with two host atoms on wrong sites weren't tried, so the barrier is an upper bound. Its own record lists a doubt.", "r²SCAN": 4.49, "PBEsol": 4.83, "RPBE": 4.41, "optB86b-vdW": 4.51}, {"member": "Pt", "note": "Its own record lists a doubt.", "r²SCAN": 5.0, "PBEsol": 5.23, "RPBE": 4.86, "optB86b-vdW": 4.94}, {"member": "Au", "note": "Its own record lists a doubt.", "r²SCAN": 5.61, "PBEsol": 5.92, "RPBE": 5.51, "optB86b-vdW": 5.61}, {"member": "Bi", "note": "Its own record lists a doubt.", "r²SCAN": 5.75, "PBEsol": 6.05, "RPBE": 5.64, "optB86b-vdW": 5.75}], "agreement": {"margin": 0.05, "all methods": {"on_each_member's_sign": {"agree": 42, "disagree": 0}, "on_each_pair's_order": {"agree": 781, "disagree": 17, "too_close_to_tell": 63}}, "PBEsol against r²SCAN": {"on_each_member's_sign": {"agree": 42, "disagree": 0}, "on_each_pair's_order": {"agree": 784, "disagree": 16, "too_close_to_tell": 61}, "mean_difference": 0.271, "mean_absolute_difference_as_percent_of_the_mean_size": 5.1, "mean_absolute_difference_in_changes_between_members_as_percent_of_their_mean_size": 14.9}, "RPBE against r²SCAN": {"on_each_member's_sign": {"agree": 42, "disagree": 0}, "on_each_pair's_order": {"agree": 801, "disagree": 4, "too_close_to_tell": 56}, "mean_difference": -0.137, "mean_absolute_difference_as_percent_of_the_mean_size": 2.6, "mean_absolute_difference_in_changes_between_members_as_percent_of_their_mean_size": 10.3}, "optB86b-vdW against r²SCAN": {"on_each_member's_sign": {"agree": 42, "disagree": 0}, "on_each_pair's_order": {"agree": 796, "disagree": 7, "too_close_to_tell": 58}, "mean_difference": -0.0455, "mean_absolute_difference_as_percent_of_the_mean_size": 1.2, "mean_absolute_difference_in_changes_between_members_as_percent_of_their_mean_size": 12.6}}}, {"quantity": "the activation energy at a fixed concentration of vacancies, in eV", "methods_and_checks": ["Calculated in the DFT code at 0 K, at r²SCAN's structures, which began from a learned potential's search. The other methods are single points. In compounds, activation energies were on average 51% off the measured ones, and 9 of 10 were too high. That misses our mark for the values."], "members": [{"member": "Li", "note": "Its own record lists a doubt.", "r²SCAN": 5.87, "PBEsol": 6.15, "RPBE": 5.71, "optB86b-vdW": 5.82}, {"member": "Be", "note": "Its own record lists a doubt.", "r²SCAN": 4.76, "PBEsol": 5.08, "RPBE": 4.62, "optB86b-vdW": 4.73}, {"member": "Na", "note": "Its own record lists a doubt.", "r²SCAN": 6.28, "PBEsol": 6.58, "RPBE": 6.14, "optB86b-vdW": 6.25}, {"member": "Mg", "note": "Its own record lists a doubt.", "r²SCAN": 6.19, "PBEsol": 6.49, "RPBE": 6.05, "optB86b-vdW": 6.16}, {"member": "Al", "note": "Its own record lists a doubt.", "r²SCAN": 5.08, "PBEsol": 5.46, "RPBE": 4.95, "optB86b-vdW": 5.06}, {"member": "Si", "note": "A host atom's hop limits the path, and atoms can take wrong sites well under its top. Cycles with two host atoms on wrong sites weren't tried, so the barrier is an upper bound. Its own record lists a doubt.", "r²SCAN": 3.39, "PBEsol": 3.93, "RPBE": 3.52, "optB86b-vdW": 3.6}, {"member": "K", "note": "Its own record lists a doubt.", "r²SCAN": 6.11, "PBEsol": 6.39, "RPBE": 5.97, "optB86b-vdW": 6.11}, {"member": "Ca", "note": "Its own record lists a doubt.", "r²SCAN": 6.13, "PBEsol": 6.45, "RPBE": 6.0, "optB86b-vdW": 6.13}, {"member": "Sc", "note": "Its own record lists a doubt.", "r²SCAN": 6.13, "PBEsol": 6.45, "RPBE": 6.0, "optB86b-vdW": 6.12}, {"member": "Ti", "note": "Its own record lists a doubt.", "r²SCAN": 6.07, "PBEsol": 6.37, "RPBE": 5.94, "optB86b-vdW": 6.04}, {"member": "V", "note": "Its own record lists a doubt.", "r²SCAN": 5.58, "PBEsol": 5.88, "RPBE": 5.43, "optB86b-vdW": 5.53}, {"member": "Cr", "note": "Its own record lists a doubt.", "r²SCAN": 5.42, "PBEsol": 5.46, "RPBE": 5.13, "optB86b-vdW": 5.17}, {"member": "Mn", "note": "A host atom's hop limits the path, and atoms can take wrong sites well under its top. Cycles with two host atoms on wrong sites weren't tried, so the barrier is an upper bound. Its own record lists a doubt.", "r²SCAN": 5.38, "PBEsol": 5.35, "RPBE": 5.05, "optB86b-vdW": 5.08}, {"member": "Fe", "note": "A host atom's hop limits the path, and atoms can take wrong sites well under its top. Cycles with two host atoms on wrong sites weren't tried, so the barrier is an upper bound. Its own record lists a doubt.", "r²SCAN": 4.88, "PBEsol": 4.83, "RPBE": 4.56, "optB86b-vdW": 4.56}, {"member": "Co", "note": "A host atom's hop limits the path, and atoms can take wrong sites well under its top. Cycles with two host atoms on wrong sites weren't tried, so the barrier is an upper bound. Its own record lists a doubt.", "r²SCAN": 4.77, "PBEsol": 4.98, "RPBE": 4.61, "optB86b-vdW": 4.66}, {"member": "Ni", "note": "A host atom's hop limits the path, and atoms can take wrong sites well under its top. Cycles with two host atoms on wrong sites weren't tried, so the barrier is an upper bound. Its own record lists a doubt.", "r²SCAN": 4.75, "PBEsol": 5.0, "RPBE": 4.62, "optB86b-vdW": 4.67}, {"member": "Cu", "note": "Its own record lists a doubt.", "r²SCAN": 4.98, "PBEsol": 5.26, "RPBE": 4.87, "optB86b-vdW": 4.94}, {"member": "Zn", "note": "A host atom's hop limits the path, and atoms can take wrong sites well under its top. Cycles with two host atoms on wrong sites weren't tried, so the barrier is an upper bound. Its own record lists a doubt.", "r²SCAN": 5.17, "PBEsol": 5.49, "RPBE": 5.1, "optB86b-vdW": 5.16}, {"member": "Ga", "note": "Its own record lists a doubt.", "r²SCAN": 4.11, "PBEsol": 4.54, "RPBE": 4.13, "optB86b-vdW": 4.18}, {"member": "Ge", "note": "A host atom's hop limits the path, and atoms can take wrong sites well under its top. Cycles with two host atoms on wrong sites weren't tried, so the barrier is an upper bound. Its own record lists a doubt.", "r²SCAN": 3.99, "PBEsol": 4.55, "RPBE": 4.18, "optB86b-vdW": 4.26}, {"member": "Y", "note": "Its own record lists a doubt.", "r²SCAN": 5.95, "PBEsol": 6.3, "RPBE": 5.83, "optB86b-vdW": 5.95}, {"member": "Zr", "note": "Its own record lists a doubt.", "r²SCAN": 6.08, "PBEsol": 6.33, "RPBE": 5.92, "optB86b-vdW": 6.06}, {"member": "Mo", "note": "Its own record lists a doubt.", "r²SCAN": 5.51, "PBEsol": 5.84, "RPBE": 5.4, "optB86b-vdW": 5.52}, {"member": "Ru", "note": "A host atom's hop limits the path, and atoms can take wrong sites well under its top. Cycles with two host atoms on wrong sites weren't tried, so the barrier is an upper bound. Its own record lists a doubt.", "r²SCAN": 4.73, "PBEsol": 5.01, "RPBE": 4.62, "optB86b-vdW": 4.69}, {"member": "Rh", "note": "A host atom's hop limits the path, and atoms can take wrong sites well under its top. Cycles with two host atoms on wrong sites weren't tried, so the barrier is an upper bound. Its own record lists a doubt.", "r²SCAN": 4.61, "PBEsol": 4.91, "RPBE": 4.52, "optB86b-vdW": 4.58}, {"member": "Pd", "note": "A host atom's hop limits the path, and atoms can take wrong sites well under its top. Cycles with two host atoms on wrong sites weren't tried, so the barrier is an upper bound. Its own record lists a doubt.", "r²SCAN": 4.8, "PBEsol": 5.1, "RPBE": 4.7, "optB86b-vdW": 4.79}, {"member": "Ag", "note": "A host atom's hop limits the path, and atoms can take wrong sites well under its top. Cycles with two host atoms on wrong sites weren't tried, so the barrier is an upper bound. Its own record lists a doubt.", "r²SCAN": 5.35, "PBEsol": 5.64, "RPBE": 5.26, "optB86b-vdW": 5.35}, {"member": "Cd", "note": "Its own record lists a doubt.", "r²SCAN": 5.72, "PBEsol": 6.03, "RPBE": 5.62, "optB86b-vdW": 5.71}, {"member": "In", "note": "Its own record lists a doubt.", "r²SCAN": 5.42, "PBEsol": 5.69, "RPBE": 5.28, "optB86b-vdW": 5.34}, {"member": "Sn", "note": "Its own record lists a doubt.", "r²SCAN": 4.39, "PBEsol": 4.79, "RPBE": 4.4, "optB86b-vdW": 4.47}, {"member": "Sb", "note": "Its own record lists a doubt.", "r²SCAN": 4.58, "PBEsol": 5.08, "RPBE": 4.72, "optB86b-vdW": 4.78}, {"member": "La", "note": "Its own record lists a doubt.", "r²SCAN": 5.62, "PBEsol": 6.0, "RPBE": 5.53, "optB86b-vdW": 5.65}, {"member": "Hf", "note": "Its own record lists a doubt.", "r²SCAN": 6.25, "PBEsol": 6.46, "RPBE": 6.04, "optB86b-vdW": 6.18}, {"member": "Ta", "note": "Its own record lists a doubt.", "r²SCAN": 6.17, "PBEsol": 6.49, "RPBE": 6.04, "optB86b-vdW": 6.15}, {"member": "W", "note": "Its own record lists a doubt.", "r²SCAN": 5.5, "PBEsol": 5.87, "RPBE": 5.39, "optB86b-vdW": 5.51}, {"member": "Re", "note": "Its own record lists a doubt.", "r²SCAN": 4.88, "PBEsol": 5.21, "RPBE": 4.77, "optB86b-vdW": 4.88}, {"member": "Os", "note": "Its own record lists a doubt.", "r²SCAN": 4.52, "PBEsol": 4.83, "RPBE": 4.43, "optB86b-vdW": 4.51}, {"member": "Ir", "note": "A host atom's hop limits the path, and atoms can take wrong sites well under its top. Cycles with two host atoms on wrong sites weren't tried, so the barrier is an upper bound. Its own record lists a doubt.", "r²SCAN": 4.29, "PBEsol": 4.63, "RPBE": 4.21, "optB86b-vdW": 4.32}, {"member": "Pt", "note": "Its own record lists a doubt.", "r²SCAN": 4.44, "PBEsol": 4.76, "RPBE": 4.35, "optB86b-vdW": 4.44}, {"member": "Au", "note": "Its own record lists a doubt.", "r²SCAN": 4.59, "PBEsol": 5.12, "RPBE": 4.63, "optB86b-vdW": 4.74}, {"member": "Bi", "note": "Its own record lists a doubt.", "r²SCAN": 5.32, "PBEsol": 5.69, "RPBE": 5.28, "optB86b-vdW": 5.38}], "agreement": {"margin": 0.05, "all methods": {"on_each_member's_sign": {"agree": 41, "disagree": 0}, "on_each_pair's_order": {"agree": 740, "disagree": 21, "too_close_to_tell": 59}}, "PBEsol against r²SCAN": {"on_each_member's_sign": {"agree": 41, "disagree": 0}, "on_each_pair's_order": {"agree": 744, "disagree": 19, "too_close_to_tell": 57}, "mean_difference": 0.31, "mean_absolute_difference_as_percent_of_the_mean_size": 6.0, "mean_absolute_difference_in_changes_between_members_as_percent_of_their_mean_size": 14.6}, "RPBE against r²SCAN": {"on_each_member's_sign": {"agree": 41, "disagree": 0}, "on_each_pair's_order": {"agree": 751, "disagree": 13, "too_close_to_tell": 56}, "mean_difference": -0.103, "mean_absolute_difference_as_percent_of_the_mean_size": 2.5, "mean_absolute_difference_in_changes_between_members_as_percent_of_their_mean_size": 12.4}, "optB86b-vdW against r²SCAN": {"on_each_member's_sign": {"agree": 41, "disagree": 0}, "on_each_pair's_order": {"agree": 749, "disagree": 17, "too_close_to_tell": 54}, "mean_difference": -0.0129, "mean_absolute_difference_as_percent_of_the_mean_size": 1.3, "mean_absolute_difference_in_changes_between_members_as_percent_of_their_mean_size": 13.1}}}, {"quantity": "the binding energy of the lowest pair of the guest and a vacancy, positive where they attract, in eV", "methods_and_checks": ["Calculated in the DFT code at 0 K, at r²SCAN's structures, which began from a learned potential's search. The other methods are single points. In compounds, activation energies were on average 51% off the measured ones, and 9 of 10 were too high. That misses our mark for the values."], "members": [{"member": "Li", "note": "Its own record lists a doubt.", "r²SCAN": 0.02, "PBEsol": 0.01, "RPBE": 0.01, "optB86b-vdW": 0.01}, {"member": "Be", "note": "Its own record lists a doubt.", "r²SCAN": 0.51, "PBEsol": 0.32, "RPBE": 0.44, "optB86b-vdW": 0.45}, {"member": "Na", "note": "Its own record lists a doubt.", "r²SCAN": 0.03, "PBEsol": 0.02, "RPBE": 0.02, "optB86b-vdW": 0.01}, {"member": "Mg", "note": "Its own record lists a doubt.", "r²SCAN": 0.04, "PBEsol": 0.03, "RPBE": 0.03, "optB86b-vdW": 0.03}, {"member": "Al", "note": "Its own record lists a doubt.", "r²SCAN": 0.05, "PBEsol": 0.05, "RPBE": 0.04, "optB86b-vdW": 0.05}, {"member": "Si", "note": "A host atom's hop limits the path, and atoms can take wrong sites well under its top. Cycles with two host atoms on wrong sites weren't tried, so the barrier is an upper bound. Its own record lists a doubt.", "r²SCAN": 0.73, "PBEsol": 0.5, "RPBE": 0.52, "optB86b-vdW": 0.57}, {"member": "K", "note": "Its own record lists a doubt.", "r²SCAN": 0.03, "PBEsol": 0.01, "RPBE": 0.02, "optB86b-vdW": 0.01}, {"member": "Ca", "note": "Its own record lists a doubt.", "r²SCAN": 0.04, "PBEsol": 0.02, "RPBE": 0.02, "optB86b-vdW": 0.02}, {"member": "Sc", "note": "Its own record lists a doubt.", "r²SCAN": 0.02, "PBEsol": 0.02, "RPBE": 0.02, "optB86b-vdW": 0.02}, {"member": "Ti", "note": "Its own record lists a doubt.", "r²SCAN": 0.0, "PBEsol": 0.0, "RPBE": 0.0, "optB86b-vdW": 0.0}, {"member": "V", "note": "Its own record lists a doubt.", "r²SCAN": -0.01, "PBEsol": -0.02, "RPBE": -0.02, "optB86b-vdW": -0.03}, {"member": "Cr", "note": "Its own record lists a doubt.", "r²SCAN": 0.0, "PBEsol": -0.01, "RPBE": -0.01, "optB86b-vdW": -0.01}, {"member": "Mn", "note": "A host atom's hop limits the path, and atoms can take wrong sites well under its top. Cycles with two host atoms on wrong sites weren't tried, so the barrier is an upper bound. Its own record lists a doubt.", "r²SCAN": 0.02, "PBEsol": -0.01, "RPBE": 0.0, "optB86b-vdW": 0.0}, {"member": "Fe", "note": "A host atom's hop limits the path, and atoms can take wrong sites well under its top. Cycles with two host atoms on wrong sites weren't tried, so the barrier is an upper bound. Its own record lists a doubt.", "r²SCAN": 0.01, "PBEsol": -0.01, "RPBE": -0.01, "optB86b-vdW": -0.02}, {"member": "Co", "note": "A host atom's hop limits the path, and atoms can take wrong sites well under its top. Cycles with two host atoms on wrong sites weren't tried, so the barrier is an upper bound. Its own record lists a doubt.", "r²SCAN": -0.01, "PBEsol": -0.01, "RPBE": -0.01, "optB86b-vdW": -0.02}, {"member": "Ni", "note": "A host atom's hop limits the path, and atoms can take wrong sites well under its top. Cycles with two host atoms on wrong sites weren't tried, so the barrier is an upper bound. Its own record lists a doubt.", "r²SCAN": 0.01, "PBEsol": 0.01, "RPBE": 0.01, "optB86b-vdW": 0.0}, {"member": "Cu", "note": "Its own record lists a doubt.", "r²SCAN": 0.15, "PBEsol": 0.07, "RPBE": 0.1, "optB86b-vdW": 0.1}, {"member": "Zn", "note": "A host atom's hop limits the path, and atoms can take wrong sites well under its top. Cycles with two host atoms on wrong sites weren't tried, so the barrier is an upper bound. Its own record lists a doubt.", "r²SCAN": 0.08, "PBEsol": 0.05, "RPBE": 0.05, "optB86b-vdW": 0.05}, {"member": "Ga", "note": "Its own record lists a doubt.", "r²SCAN": 0.51, "PBEsol": 0.27, "RPBE": 0.32, "optB86b-vdW": 0.35}, {"member": "Ge", "note": "A host atom's hop limits the path, and atoms can take wrong sites well under its top. Cycles with two host atoms on wrong sites weren't tried, so the barrier is an upper bound. Its own record lists a doubt.", "r²SCAN": 0.27, "PBEsol": 0.11, "RPBE": 0.11, "optB86b-vdW": 0.13}, {"member": "Y", "note": "Its own record lists a doubt.", "r²SCAN": 0.04, "PBEsol": 0.03, "RPBE": 0.03, "optB86b-vdW": 0.03}, {"member": "Zr", "note": "Its own record lists a doubt.", "r²SCAN": 0.02, "PBEsol": 0.02, "RPBE": 0.02, "optB86b-vdW": 0.02}, {"member": "Mo", "note": "Its own record lists a doubt.", "r²SCAN": 0.06, "PBEsol": 0.07, "RPBE": 0.06, "optB86b-vdW": 0.06}, {"member": "Ru", "note": "A host atom's hop limits the path, and atoms can take wrong sites well under its top. Cycles with two host atoms on wrong sites weren't tried, so the barrier is an upper bound. Its own record lists a doubt.", "r²SCAN": -0.02, "PBEsol": -0.01, "RPBE": -0.01, "optB86b-vdW": -0.02}, {"member": "Rh", "note": "A host atom's hop limits the path, and atoms can take wrong sites well under its top. Cycles with two host atoms on wrong sites weren't tried, so the barrier is an upper bound. Its own record lists a doubt.", "r²SCAN": 0.0, "PBEsol": 0.0, "RPBE": 0.0, "optB86b-vdW": -0.01}, {"member": "Pd", "note": "A host atom's hop limits the path, and atoms can take wrong sites well under its top. Cycles with two host atoms on wrong sites weren't tried, so the barrier is an upper bound. Its own record lists a doubt.", "r²SCAN": 0.15, "PBEsol": 0.1, "RPBE": 0.13, "optB86b-vdW": 0.11}, {"member": "Ag", "note": "A host atom's hop limits the path, and atoms can take wrong sites well under its top. Cycles with two host atoms on wrong sites weren't tried, so the barrier is an upper bound. Its own record lists a doubt.", "r²SCAN": 0.11, "PBEsol": 0.05, "RPBE": 0.06, "optB86b-vdW": 0.04}, {"member": "Cd", "note": "Its own record lists a doubt.", "r²SCAN": 0.07, "PBEsol": 0.06, "RPBE": 0.06, "optB86b-vdW": 0.06}, {"member": "In", "note": "Its own record lists a doubt.", "r²SCAN": 0.2, "PBEsol": 0.18, "RPBE": 0.19, "optB86b-vdW": 0.19}, {"member": "Sn", "note": "Its own record lists a doubt.", "r²SCAN": 0.45, "PBEsol": 0.41, "RPBE": 0.39, "optB86b-vdW": 0.4}, {"member": "Sb", "note": "Its own record lists a doubt.", "r²SCAN": 0.54, "PBEsol": 0.42, "RPBE": 0.42, "optB86b-vdW": 0.44}, {"member": "La", "note": "Its own record lists a doubt.", "r²SCAN": 0.03, "PBEsol": 0.02, "RPBE": 0.02, "optB86b-vdW": 0.02}, {"member": "Hf", "note": "Its own record lists a doubt.", "r²SCAN": 0.03, "PBEsol": 0.02, "RPBE": 0.02, "optB86b-vdW": 0.02}, {"member": "Ta", "note": "Its own record lists a doubt.", "r²SCAN": 0.06, "PBEsol": 0.06, "RPBE": 0.06, "optB86b-vdW": 0.06}, {"member": "W", "note": "Its own record lists a doubt.", "r²SCAN": 0.16, "PBEsol": 0.17, "RPBE": 0.16, "optB86b-vdW": 0.16}, {"member": "Re", "note": "Its own record lists a doubt.", "r²SCAN": 0.15, "PBEsol": 0.21, "RPBE": 0.17, "optB86b-vdW": 0.17}, {"member": "Os", "note": "Its own record lists a doubt.", "r²SCAN": 0.02, "PBEsol": 0.1, "RPBE": 0.04, "optB86b-vdW": 0.06}, {"member": "Ir", "note": "A host atom's hop limits the path, and atoms can take wrong sites well under its top. Cycles with two host atoms on wrong sites weren't tried, so the barrier is an upper bound. Its own record lists a doubt.", "r²SCAN": 0.21, "PBEsol": 0.2, "RPBE": 0.2, "optB86b-vdW": 0.19}, {"member": "Pt", "note": "Its own record lists a doubt.", "r²SCAN": 0.57, "PBEsol": 0.47, "RPBE": 0.51, "optB86b-vdW": 0.5}, {"member": "Au", "note": "Its own record lists a doubt.", "r²SCAN": 1.02, "PBEsol": 0.8, "RPBE": 0.88, "optB86b-vdW": 0.86}, {"member": "Bi", "note": "Its own record lists a doubt.", "r²SCAN": 0.43, "PBEsol": 0.36, "RPBE": 0.36, "optB86b-vdW": 0.36}], "agreement": {"margin": 0.05, "all methods": {"on_each_member's_sign": {"agree": 18, "disagree": 0, "too_close_to_tell": 23}, "on_each_pair's_order": {"agree": 464, "disagree": 7, "too_close_to_tell": 349}}, "PBEsol against r²SCAN": {"on_each_member's_sign": {"agree": 18, "disagree": 0, "too_close_to_tell": 23}, "on_each_pair's_order": {"agree": 471, "disagree": 7, "too_close_to_tell": 342}, "mean_difference": -0.0398, "mean_absolute_difference_as_percent_of_the_mean_size": 28.6, "mean_absolute_difference_in_changes_between_members_as_percent_of_their_mean_size": 31.4}, "RPBE against r²SCAN": {"on_each_member's_sign": {"agree": 19, "disagree": 0, "too_close_to_tell": 22}, "on_each_pair's_order": {"agree": 487, "disagree": 4, "too_close_to_tell": 329}, "mean_difference": -0.0334, "mean_absolute_difference_as_percent_of_the_mean_size": 21.4, "mean_absolute_difference_in_changes_between_members_as_percent_of_their_mean_size": 22.5}, "optB86b-vdW against r²SCAN": {"on_each_member's_sign": {"agree": 18, "disagree": 0, "too_close_to_tell": 23}, "on_each_pair's_order": {"agree": 485, "disagree": 2, "too_close_to_tell": 333}, "mean_difference": -0.0332, "mean_absolute_difference_as_percent_of_the_mean_size": 21.5, "mean_absolute_difference_in_changes_between_members_as_percent_of_their_mean_size": 21.1}}}]}